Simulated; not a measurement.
{"step": "CF2O* → CF2* + O*", "face": "Mo(110)", "about": "Part of a network of reactions for the thermal atomic layer deposition of Mo on itself. The slab was cut from the crystal at rev-vdW-DF2's lattice (a = 3.149 Å), and is 6.7 Å thick, with its lowest 50% of atoms held. In rev-vdW-DF2's tests of this slab with Cl, CO and an adatom, a finer k-mesh than the energies' moved an energy of adsorption by up to 0.03 eV (1.5%), a wider cell (where the site was the same) by 0.02 eV (0.8%), and more held layers by 0.02 eV (0.9%), where the percentages are of those energies' mean size. ", "method": "Plane-wave PAW DFT in our DFT code. rev-vdW-DF2 made the structures and vibrations, from starts that learned potentials proposed, and r²SCAN+rVV10, optB88-vdW and RPBE are single points on those structures. optB88-vdW is close kin to rev-vdW-DF2, so their agreement shows little, and RPBE has no dispersion, so it binds large fragments too weakly. A star marks what is adsorbed. Each fragment is alone in its cell on a clean face, where a film that grows is crowded and rough. Energies are electronic, with no zero-point energy unless they say so. The slab is Mo64, with its lowest 32 atoms held, in a cell of 1.12 nm² by 22.5 Å, with a dipole correction. Its k-mesh is 2×2 shifted for structures and 3×3 for energies, which are extrapolated from a Gaussian smearing of 0.2 eV. Each energy had a search for lower electronic states. rev-vdW-DF2's also tested for a magnet, and the other methods have spin only where it found one. Wavenumbers are with the slab held still, so by the reduced mass the stretch of a bond to one of its atoms is too low, by up to about half where that atom is much the lighter. Reactants and products are each at their lowest found, and apart, from runs that aren't among those timed here. Free molecules and solids were relaxed in rev-vdW-DF2 too, in cells and meshes of their own, and each method has one cutoff for them and the slab. Atoms count as bonded within 1.22 times the sum of their covalent radii plus 0.1 Å, and hollows of different stacking aren't told apart.", "search": "The learned potential PET-MAD began 18 scans and 40 guesses with the bonds half made, and refined the lowest, which it also tried at 24 other places. Another learned potential climbed from 32 copies of the lowest tops. DFT tried 4 of the lowest paths, and a lower one may exist. Moves between sites and conformers are taken to be faster than the step. One calculator jumped between all these structures, which is the likely cause of any warning on its trajectory's energy.", "known_errors": ["Against 15 barriers of small molecules on Ru, Rh, Ir and NiAl, derived from measurements (three are those of functionals that match molecular beams, one of them RPBE), the mean absolute error was 0.41 eV (46% of the mean size) in rev-vdW-DF2, 0.50 (55%) in r²SCAN+rVV10, 0.35 (39%) in optB88-vdW and 0.16 (18%) in RPBE. On average rev-vdW-DF2 put the 7 from the gas 0.56 eV (77%) too low, the 5 splittings on the surface 0.29 eV (31%) too low and the 3 recombinations 0.28 eV (22%) too high. In rev-vdW-DF2, 29 differences between them of over 0.2 eV (0.87 on average) were 58% off, and 86% had the right sign. So rev-vdW-DF2 missed our pass mark (0.2 eV and 25%, with differences under 50% off and 85% right in sign). RPBE met it. Trends between faces are barely tested. No measured case had a halogen, a precursor or a large ligand, or was on Mo or a silicide.", "A random 162 steps were searched again on PET-MAD alone, about three times as hard and from another seed. In rev-vdW-DF2 its top was over 0.1 eV lower (about 14% of a typical barrier) in 24, and that much higher in 11. Only 10 of the lower ones were converged saddles that lead to the products, and those were at most 0.5 eV lower.", "As a test of the program alone, VASP made r²SCAN+rVV10 single points on the same structures for 1099 steps of smaller fragments without spin. Its barriers differed from our DFT code's by a mean 0.004 eV (0.6% of their mean size), and by at most 0.03."], "outcome": "The top is a saddle that was converged on DFT's forces, with a negative curvature along its mode. DFT relaxations from its two sides gave the structures before and after it. Those could stop at 0.05 eV/Å, so either may be a shelf and no true minimum.", "top_above_the_reactants_eV": {"rev-vdW-DF2": 0.12, "r²SCAN+rVV10": 0.15, "optB88-vdW": 0.11, "RPBE": 0.12, "range": "0.04 eV, 32% of their mean size (0.04 eV without RPBE)"}, "top_above_the_free_molecule_eV": {"rev-vdW-DF2": -1.3, "r²SCAN+rVV10": -1.52, "optB88-vdW": -1.37, "RPBE": -0.38, "range": "1.14 eV, 100% of their mean size (0.22 eV without RPBE)", "signs": "agree"}, "reaction_energy_eV": {"rev-vdW-DF2": -1.02, "r²SCAN+rVV10": -1.05, "optB88-vdW": -1.04, "RPBE": -0.95, "range": "0.10 eV, 10% of their mean size (0.03 eV without RPBE)", "signs": "agree"}, "rates": {"about": "By transition-state theory, at kT/h over the highest in free energy of the top and the two sides, with no tunnelling, diffusion or count of equivalent paths. Where two fragments meet, a constant is per site, and is to be multiplied by both coverages. The adsorbate's atoms vibrate harmonically on a rigid slab, with imaginary modes and those under 50 cm⁻¹ raised to that, which understates the entropy of what is loosely bound.", "°C": [200, 300, 400], "forward": {"rev-vdW-DF2_zero_point_change_to_the_top_eV": -0.03, "rev-vdW-DF2_prefactor_over_the_top_at_300_°C_per_s": "6.2e+12", "log10_rate_constant_per_s": {"rev-vdW-DF2": [11.8, 12.0, 12.2], "r²SCAN+rVV10": [11.4, 11.7, 11.9], "optB88-vdW": [11.9, 12.1, 12.2], "RPBE": [11.8, 12.0, 12.2], "range": [0.5, 0.4, 0.3], "range_without_RPBE": [0.5, 0.4, 0.3]}}, "backward": {"rev-vdW-DF2_zero_point_change_to_the_top_eV": 0.02, "rev-vdW-DF2_prefactor_over_the_top_at_300_°C_per_s": "3.9e+12", "log10_rate_constant_per_s": {"rev-vdW-DF2": [0.2, 2.4, 3.9], "r²SCAN+rVV10": [-0.4, 1.9, 3.5], "optB88-vdW": [0.2, 2.4, 3.9], "RPBE": [1.0, 3.0, 4.4], "range": [1.4, 1.1, 0.9], "range_without_RPBE": [0.6, 0.5, 0.4]}}, "from_the_gas": {"about": "Of an ideal gas that is trapped at every collision, and then either leaves or takes this step, on 15 sites a nm².", "collisions_per_site_and_s_at_10_Pa": [9900.0, 9000.0, 8300.0], "log10_chance_per_collision": {"rev-vdW-DF2": [0.0, 0.0, 0.0], "r²SCAN+rVV10": [0.0, 0.0, 0.0], "optB88-vdW": [0.0, 0.0, 0.0], "RPBE": [-0.2, -0.6, -0.9], "range": [0.2, 0.6, 0.9], "range_without_RPBE": [0.0, 0.0, 0.0]}}}, "in_rev-vdW-DF2": {"apart": {"CF2O*": "O to 3 Mo; C to 3 Mo", "CF2*": "F to 1 Mo (×2); C to 3 Mo", "O*": "O to 3 Mo"}, "along_the_path": {"before": {"eV_against_the_top_on_the_structures_mesh": -0.13, "parting_O1–C2_Å": 1.44, "bonded": "O to 3 Mo; C to 3 Mo"}, "top": {"eV_against_the_top_on_the_structures_mesh": 0.0, "parting_O1–C2_Å": 1.76, "bonded": "O to 3 Mo; C to 1 Mo"}, "after": {"eV_against_the_top_on_the_structures_mesh": -0.97, "parting_O1–C2_Å": 3.21, "bonded": "O to 3 Mo; C to 1 Mo"}}, "at_the_top": {"bonds_to_the_slab_Å": {"O1–Mo(s)": [2.13, 2.13, 2.18], "C2–Mo(s)": [2.23]}, "own_bonds_Å": {"O1–C2": 1.76, "C2–F3": 1.35, "C2–F4": 1.35}, "bader_charge_e": -1.24, "bader_charges_e": {"O1": -1.03, "C2": 1.07, "F3": -0.65, "F4": -0.65}, "work_function_eV": {"clean": 4.84, "with_it": 4.96}, "d_band_centre_of_the_bonded_atoms_when_clean_eV": -0.21, "largest_move_of_a_slab_atom_Å": 0.16, "wavenumbers_cm-1": "415i 52 136 163 199 237 320 379 539 626 969 1016", "structure_Å": "O1 0.00 0.00 1.31; C2 1.32 -0.93 2.00; F3 0.64 -1.76 2.82; F4 1.88 -0.01 2.82; Mo(s) -1.45 1.03 0.05; Mo(s) -0.50 -1.62 0.03; Mo(s) 1.36 1.01 0.03; Mo(s) 2.31 -1.64 0.13"}}, "notes": ["No barrier was sought between the gas and its adsorbed state."], "run_times": ["a search for a fragment's poses with the learned potential PET-MAD (68 atoms): 411 s on 16 vCPUs (AMD EPYC).", "a search for a step's saddles with the learned potential PET-MAD (68 atoms): 785 s on 16 vCPUs (AMD EPYC).", "rev-vdW-DF2 search for a saddle and its ends in our DFT code, with the learned potential PET-MAD choosing the steps, 2 runs (68 atoms): 351 to 2,279 s each on 16 vCPUs (AMD EPYC).", "rev-vdW-DF2 relaxation of a slab in our DFT code (64 atoms): 29 s on 16 vCPUs (AMD EPYC).", "rev-vdW-DF2 single point on a slab in our DFT code, with a search for lower electronic states, 3 runs (64 to 68 atoms): 19 to 353 s each on 16 vCPUs (AMD EPYC).", "r²SCAN+rVV10 single point on a slab in our DFT code, with a search for lower electronic states, 2 runs (64 to 68 atoms): 123 to 210 s each on 16 vCPUs (AMD EPYC).", "optB88-vdW single point on a slab in our DFT code, with a search for lower electronic states, 2 runs (64 to 68 atoms): 37 to 69 s each on 16 vCPUs (AMD EPYC).", "RPBE single point on a slab in our DFT code, with a search for lower electronic states, 2 runs (64 to 68 atoms): 32 to 57 s each on 16 vCPUs (AMD EPYC).", "searches for saddles and their ends with a learned potential, and not DFT (68 atoms): 8 s on one shared H100.", "rev-vdW-DF2 force constants of an adsorbate by finite differences in our DFT code (68 atoms): 457 s on 16 vCPUs (AMD EPYC)."]}